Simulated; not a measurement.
{"formula": "Y2Pt2Ag", "space_group": "P4/mbm", "property": "electric field gradients and quadrupole couplings", "method": {"name": "r²SCAN", "program": "dft", "known_error": "These runs use's own PAW data, which differ from the ground state's."}, "notes": ["The gradients are for atoms at rest. Vzz is the tensor's principal value of largest size.", "Spin–orbit coupling is left out, which can move the gradients at and beside Pt. In our tests it moved some heavy elements' by next to nothing, and Bi's in Bi₂Se₃ by over half.", "We haven't compared a gradient at Pt with measurement, so the known error doesn't cover it."], "caution": "Some of these results are doubtful; see the notes after them.", "values": {"sites": {"Y": {"Vzz_1e21_V_per_m2": 5.92, "asymmetry": 0.31}, "Pt": {"Vzz_1e21_V_per_m2": 18.5, "asymmetry": 0.32, "Vzz_axis": "along c"}, "Ag": {"Vzz_1e21_V_per_m2": 10.6, "asymmetry": 0.0}}}, "structure": {"cell": {"a": 7.654, "c": 3.669}, "sites": [["Y", "4g", 0.1672, 0.6672, 0], ["Pt", "4h", 0.3671, 0.8671, 0.5], ["Ag", "2b", 0, 0, 0.5]], "relaxed_in": "r²SCAN", "starting_structure": "a calculated one from the Alexandria database"}, "ground_state": {"method": "r²SCAN", "program": "dft", "energy_above_hull_meV_per_atom": 37, "magnetic_order": "none"}, "notes_on_the_results": {"notes": ["By Löwdin's projections in the DFT code, Pt's d orbitals hold 9.11 electrons, and dxy + dx²−y² − (dxz + dyz)/2 − dz² is +0.01, with z along the axis of Vzz. These counts move charge from anions to cations, so they compare only between sites with like neighbours, and to about 0.03 electron. A positive imbalance makes Vzz more positive, but uneven p orbitals, which aren't counted, often outweigh it.", "The gradient at Pt is what is left of large parts that cancel.", "At Y and Ag, a coarser mesh of k-points may change the gradient by up to a quarter, or by 0.04 × 10²¹ V/m² where it is small."]}, "run_times": {"this_property": ["r²SCAN single point with electric field gradients (10 atoms, 1,944 k-points): 2.2 min on 4 vCPUs (Intel Xeon).", "r²SCAN single point with electric field gradients on a coarser k-mesh as a check (10 atoms, 882 k-points): 57 s on 4 vCPUs (Intel Xeon).", "r²SCAN single point (10 atoms, 400 k-points): 28 s on 4 vCPUs (AMD EPYC).", "Together these used 15 vCPU-minutes."]}}